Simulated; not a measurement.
{"film": "amorphous In–Ga–Zn oxide (In:Ga:Zn = 3:1:1)", "defect": "an oxygen vacancy", "method": "Plane-wave PAW DFT in VASP 6.6.1, with the potentials In_d, Ga_d_GW, Zn, O and H, at 450 eV, in a periodic amorphous cell of about 72 metal atoms, made self-consistent at the one k-point (¼, ¼, ¼). Each run begins with a rough one in PBEsol, which in a charged cell gives a BRMIX warning, as it starts from neutral atoms. Every run is a single point at a structure that r²SCAN relaxed in our DFT code, in a cell that a learned potential had quenched. A defect's structure is a minimum from a search about one site. It needn't be the lowest there, nor its charge the stable one. The cell has one defect for about 100 O, and a uniform background cancels any charge. Its O are matched to the perfect film's by the least movement, which also names any vacant site, and a distance from the defect is from the nearest of that site and its H. r²SCAN and LAK are meta-GGAs, and HSE06 is a screened hybrid. A quadrupole coupling, as NMR sees it, is C_Q = eQV_zz/h, where V_zz is the largest principal value in size of the electric field gradient at the nucleus, with the atoms at rest and no spin. η is that tensor's asymmetry, from 0 to 1, and near 1 the sign of C_Q means little. Q is 2.85783 for ²H, −25.58 for ¹⁷O, 772 for ¹¹⁵In, 107 for ⁷¹Ga and 122 for ⁶⁷Zn, in mb (Pyykkö, Mol. Phys. 116, 1328, 2018), the last good to 8%. The cores are frozen, so their polarisation is left out. The atoms described are any H, any hydroxyl's O, the nearest metal to any H on metal and, where electrons are trapped, the nearby metal or pair of metals whose spheres gain most s electrons in r²SCAN. Beside an H, those must also match the metals that hold the electrons in our DFT code. If that leaves no O or no metal, the most changed one is added, which is that within 4 Å whose 1s level the defect moves most, up or down. In, Ga and Zn count as bonded to O within 2.65, 2.35 and 2.5 Å, and to H within 2.45, 2.2 and 2.25, and H to O within 1.3.", "film's_making": "The film is modelled by 8 cubic, periodic and stoichiometric cells of 168 atoms, with no surface and no hydrogen of their own. A learned potential cooled each from a melt, at 10 K/ps from 1,900 to 700 K, at no pressure. r²SCAN relaxed the cells to zero pressure, though a cube keeps a shear stress of about 1 GPa, and aged them: it put a vacancy (neutral, and +2) or a proton at each O, or a hydride beside each metal atom, relaxed, undid that and relaxed again, and kept any form that was over 0.04 eV lower with no O–O or metal–metal bond. A wider search can still find lower ones. A sputtered or ALD film isn't made so, and its structure may differ.", "known_errors": "Against PySCF's r²SCAN with all electrons in 11 small molecules, the gradients at In, Ga and Zn were on average 10 to 12% too small with the usual potentials, and 2 to 4% with semicore ones, which free the next s and p shells. With either they were about 4% too small at O, and 3% too large at H. In four cells of amorphous InGaZnO₄, semicore potentials raised In's by 10%, Ga's by 9% and Zn's by 4%. No value here is corrected for that. In five defects' cells with the usual potentials, a cutoff of 600 eV or four k-points moved an element's in r²SCAN by under 1% on average. No larger cell was tried, and no second code has repeated a film.", "lab_check": "Against seven measured couplings of Zn, Ga and O in crystalline oxides and hydroxides, r²SCAN's median miss was 20%, which misses our bar of 15%, LAK's 20% and HSE06's 18%. r²SCAN's were 20 to 26% too small at three Ga, 43% at the one Zn, and up to 17% too large at three O. With semicore potentials, which we tried afterwards, its median miss was 18%. We found none at In or H, or in a film.", "series": "Quadrupole couplings: oxygen vacancies in amorphous In–Ga–Zn oxide (In:Ga:Zn = 3:1:1)", "cell": {"name": "cell 2, site 72", "atoms_with_no_defect": "In42 Ga14 Zn14 O98", "side_Å": 12.91, "film's_density_g/cm³": 6.27}, "charge": "+2", "metals_about_the_vacant_site_in_the_perfect_film": "In3", "atoms_within_4_Å_of_the_defect_or_described_below,_by_their_numbers_in_this_cell,_xyz_in_Å": "the vacant site: 0.00 0.00 0.00; O 100: 1.87 -1.24 -1.23; In 36: 2.09 -1.33 0.87; In 1: -0.30 2.62 0.11; O 97: -1.43 -1.23 1.86; In 32: 0.07 -1.39 -2.31; O 151: 0.74 2.03 1.80; O 141: 1.28 2.37 -1.33; O 116: -0.81 -2.74 -1.01; In 20: -2.43 -2.00 0.12; O 72: -1.82 2.31 -1.30; O 137: 3.17 0.59 0.80; O 92: 0.76 -2.89 1.51; In 10: -2.50 0.46 2.44; O 105: -3.55 -0.19 0.49; Ga 48: 2.34 1.26 2.46; O 138: -1.93 -1.12 -2.88; O 118: 2.18 -0.61 2.90; O 127: -2.53 2.32 1.35; Ga 49: -0.55 -2.56 2.80; In 4: 3.25 1.95 -0.80; O 79: 0.88 -0.31 -3.81", "nuclei": [{"nucleus": "¹⁷O of atom 100", "is": "the most changed O within 4 Å", "neighbours_(and_how_many_O_each_metal_has)": "Ga at 1.88 Å (4 O), In at 2.10 Å (4 O), In at 2.12 Å (5 O)", "from_the_defect_Å": 2.56, "in_the_perfect_film": "Ga at 1.84 Å (4 O), In at 2.12 Å (5 O), In at 2.15 Å (6 O)", "moved_from_there_Å": 0.33, "in_the_perfect_film_in_r²SCAN": {"C_Q_MHz": 4.17, "η": 0.75}, "C_Q_MHz": {"r²SCAN": 5.57, "LAK": 5.07, "HSE06": 5.86}, "η": {"r²SCAN": 0.28, "LAK": 0.34, "HSE06": 0.26}}, {"nucleus": "¹¹⁵In of atom 32", "is": "the most changed metal within 4 Å", "neighbours": "O at 2.02, 2.07, 2.10 and 2.10 Å; nearest metal Ga at 3.13 Å", "from_the_defect_Å": 2.7, "in_the_perfect_film": "O at 2.07, 2.08, 2.12, 2.13 and 2.27 Å; nearest metal In at 3.21 Å", "moved_from_there_Å": 0.67, "in_the_perfect_film_in_r²SCAN": {"C_Q_MHz": 301, "η": 0.47}, "C_Q_MHz": {"r²SCAN": 645, "LAK": 634, "HSE06": 677}, "η": {"r²SCAN": 0.32, "LAK": 0.32, "HSE06": 0.33}}], "other_atoms_within_4_Å": {"columns": "the atom (and its neighbours), its distance from the defect in Å, C_Q in MHz in the perfect film in r²SCAN, the same here in r²SCAN, LAK and HSE06, and η here in r²SCAN", "rows": ["In 36 (5 O, was 6 O) 2.63 -104 135 132 145 0.51", "In 1 (5 O, was 6 O) 2.64 -233 -239 -236 -258 0.86", "O 97 (In2Ga) 2.65 5.75 4.67 4.24 4.95 0.39", "O 151 (In2Ga) 2.81 4.98 -5.45 -5.09 -5.71 0.84", "O 141 (In2Ga) 3.00 4.79 4.72 4.17 5.02 0.40", "O 116 (In3, was In3Ga) 3.03 1.97 4.16 3.87 4.41 0.43", "In 20 (5 O) 3.15 -171 -111 -108 -117 0.77", "O 72 (In2Zn) 3.21 3.47 4.20 3.82 4.48 0.32", "O 137 (In3Ga) 3.32 -1.49 -1.69 -1.48 -1.86 0.41", "O 92 (In2Ga) 3.35 5.46 5.55 5.22 5.77 0.49", "In 10 (5 O) 3.52 -161 -168 -166 -178 0.86", "O 105 (In4) 3.59 -1.98 -2.28 -2.10 -2.44 0.68", "Ga 48 (5 O) 3.62 7.4 -5.9 -6.1 -6.1 0.87", "O 138 (In2Ga) 3.65 5.86 5.94 5.55 6.18 0.70", "O 118 (In3Ga) 3.68 1.10 1.49 1.39 1.62 1.00", "O 127 (In3Ga) 3.69 3.25 3.03 2.85 3.19 0.88", "Ga 49 (4 O) 3.83 15.2 -15.7 -15.6 -16.2 0.98", "In 4 (5 O) 3.87 -154 -143 -140 -151 0.75", "O 79 (In3) 3.92 6.09 5.89 5.56 6.11 0.59"]}, "run_times": ["r²SCAN ground state, with core levels and field gradients, in VASP, 2 runs (167 to 168 atoms): 664 to 867 s each on 16 vCPUs (AMD EPYC).", "LAK ground state, with core levels and field gradients, in VASP (167 atoms): 545 s on 16 vCPUs (AMD EPYC).", "HSE06 ground state, with core levels and field gradients, in VASP (167 atoms): 2,654 s on 16 vCPUs (Intel Xeon)."]}